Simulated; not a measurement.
{"formula": "Ag2Al2TeSe3", "space_group": "C2", "property": "point defect", "of": {"defect": "Te on Al's site"}, "method": {"name": "r²SCAN+rVV10 supercell at one k-point, searched from several starting structures in PBEsol, corrected for its size, and set against HSE06's band edges", "program": "VASP 6.6.1, with our DFT code for the band edges and the permittivity, and pydefect 0.10.1 for the correction"}, "notes": ["Charges from +3 to −3 were calculated, in a supercell of 48 atoms whose images lie 11.1 Å apart. There, at one mean-value k-point, away from Γ, VASP relaxed 28 defect structures with PBEsol, and then, with r²SCAN+rVV10, the best at each charge that the defect held. A relaxation stops, often at its first step in the second functional, once it is predicted to gain under 4 meV more in the first or 8 meV in the second, and that gain is counted. One that runs out of steps may have up to 50 meV left. The size correction (after Kumagai and Oba) uses a static permittivity of 8.4 to 8.9 by axis.", "Only the nearest neighbours are listed, so longer bonds may be left out.", "The remaining notes are on the crystal's structure and ground state.", "r²SCAN+rVV10 puts Cu's and Ag's filled d levels too high, so such a compound's gap is typically 0.6 to 1.1 eV too narrow, and can close."], "caution": "Some of these results are doubtful; see the notes after them.", "structure": {"cell": {"a": 12.573, "b": 6.013, "c": 6.137, "beta": 117.71}, "sites": [["Ag", "4c", 0.133, 0, 0.873], ["Al", "4c", 0.129, 0.5251, 0.3892], ["Te", "2a", 0, 0.2886, 0], ["Se", "2b", 0, 0.7369, 0.5], ["Se", "4c", 0.2495, 0.2697, 0.7107]], "relaxed_in": "r²SCAN+rVV10", "starting_structure": "a calculated one from the Open Quantum Materials Database"}, "values": {"stable_charges": null, "transition_levels": null, "formation_energy_with_fermi_level_at_valence_band_top_eV": null, "formation_energy_with_fermi_level_in_mid_gap_eV": null}, "ground_state": {"method": "r²SCAN+rVV10", "program": "our DFT code", "energy_above_hull_meV_per_atom": 29, "magnetic_order": "none"}, "notes_on_the_results": {"notes": ["The band edges are HSE06's, by our DFT code, 2.2 eV apart. Aligned by the mean electrostatic potential, HSE06's valence-band top lies 0.38 eV below r²SCAN+rVV10's, and its conduction-band bottom 0.15 eV above r²SCAN+rVV10's, whose gap is 1.66 eV with the supercell's settings. These values leave out spin–orbit coupling, which narrows the ground state's gap by 0.06 eV. Unless it is said below, a deep level stays put while those edges move, so its depth changes by that edge's shift.", "The defect's levels aren't settled, since at a charge of −3 the whole cell rearranged. Started from the same rearrangement, the perfect supercell gains nothing that matters in PBEsol, so the rearrangement is the defect's own, and reaches too far for this cell.", "The study goes on without counting those runs of the defect, so none of the numbers below is settled. As the Fermi level rises through the gap, the defect's charge goes from +1 to 0, then −1. (+1/0) lies 0.87 eV above the valence-band top and 1.32 eV below the conduction-band bottom. (0/−1) lies 1.22 eV above the valence-band top and 0.97 eV below the conduction-band bottom.", "At a charge of +1, it has 3 Se at 2.72 to 2.77 Å and 1 Te at 2.88 Å, where Al had 3 Se at 2.40 Å and 1 Te at 2.60 Å, and lies 0.4 Å off the site. At a charge of 0, with one unpaired electron and 68% of the atoms' spin on two Te, it has 3 Se at 2.69 to 2.77 Å and 1 Te at 3.24 Å, where Al had 3 Se at 2.40 Å and 1 Te at 2.60 Å, and lies 0.8 Å off the site. At a charge of −1, it has 2 Se at 2.74 to 2.78 Å and 1 Te at 2.83 Å, where Al had 3 Se at 2.40 Å and 1 Te at 2.60 Å (of which 1 Se is now 3.44 Å away), and lies 1.1 Å off the site, and one Se atom has moved 0.9 Å away from the defect's site.", "Formation energy, not settled: 1.98 eV with the Fermi level in mid-gap (1.11 eV at the valence-band top and 1.01 eV at the conduction-band bottom), under the conditions of growth that favour the defect most, with chemical potentials, counted from the elements at 0 K, of 0.00 eV for Te and −1.78 eV for Al, in equilibrium with elemental Te, solid Ag₂Te from our own calculations, solid Al₂Se₃ (structure by analogy) and solid AgAlSe₂ from the Materials Project. Under the conditions that favour it least, it costs 0.93 eV more. These energies put the crystal 29 meV per atom above its competing phases of other formulas, which is within the functional's error, so it is taken as level with them, which narrows the chemical potentials' range or fixes them.", "At a charge of −1 the defect can capture a hole from the valence-band top, which frees 1.22 eV. Its luminescence isn't settled, since its levels aren't, so these numbers are only for information. The atoms then move, by 19.6 amu^½ Å in mass-weighted distance, and give 0.26 eV to phonons, so the emission peaks at 0.96 eV. Of that relaxation, 0.07 eV is the correction for the cell's size, mostly for the ions' polarisation beyond it. The motion and its forces are only those within the cell. By the forces that set off that motion, the phonons' mean energy is 18 meV, and so the Huang–Rhys factor is 14. That makes the band 0.16 eV wide at half its height in the cold, and 0.28 eV at 300 K. The two states' parabolas cross 0.87 eV up, which is the classical barrier to capture without light. Any error in HSE06's gap passes into these energies.", "At a charge of −3 at least one starting structure didn't settle, or rearranged the whole cell, and is left out.", "These further numbers aren't settled. Another state at a charge of −3 isn't counted, since the whole cell rearranged. If it is counted, then by r²SCAN+rVV10's own states, at +3, +2, +1, 0, −1, −2 and −3, (−1/−3) lies 0.10 eV below the conduction-band bottom."], "on_the_method": {"known_error": "This sort of defect wasn't checked systematically, but donors' levels deeper than 0.1 eV were 0.4 eV from measured ones on average, and anion vacancies' 0.6 eV; formation energies were 0.5 eV off for Schottky and Frenkel pairs, nearly all in halides, and a like calculation of neutral oxygen vacancies was 0.8 eV off."}}, "run_times": {"this_property": ["Our DFT code, r²SCAN single point, 2 runs (8 atoms): 8 s (50 k-points) and 30 s (200 k-points) on 4 vCPUs.", "Our DFT code, r²SCAN single point with band energies, 2 runs (8 atoms, 50 k-points): 9 s (bands at 5 k-points) and 18 s (bands at 106 k-points) on 4 vCPUs (AMD EPYC).", "Our DFT code, HSE06 single point with band energies (8 atoms, 50 k-points, bands at 3 k-points): 92 s on 16 vCPUs (AMD EPYC).", "Our DFT code, r²SCAN single point with band energies (8 atoms, 5×5×5 k-mesh, bands at 4 k-points): 18 s on 4 vCPUs (AMD EPYC).", "Our DFT code, r²SCAN DFPT Γ-point phonons, permittivity and Born charges with their ground state (8 atoms, 75 k-points, 7×7×7 k-mesh for the density and further k-points of its own for the field's response): 78 s on 16 vCPUs (AMD EPYC).", "pydefect, finite-size charge corrections, 33 runs: 2 to 4 s each on 4 vCPUs (AMD EPYC), summing to 90 s.", "Its runs, timed or not, include those on the perfect crystal, and any on an element, but not those behind its hull of competing phases."]}}